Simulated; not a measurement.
{"reaction": "TaH → Ta + H", "what": "Loss of H from tantalum monohydride as a radical, in the gas", "about": "Each species is calculated as one uncharged molecule in vacuum, in its lowest form found, whatever its form in a real solid, liquid or vapour. Molecules are chosen to fill series, and some have never been made.", "series": ["Loss of H from MH as a radical, in the gas", "Loss of X from TaX as a radical, in the gas", "Loss of H from TaHₙ as a radical, in the gas"], "method": {"program": "The DFT code, in Gaussian basis sets, with all electrons and scalar relativity (X2C).", "structures": "Shapes, conformers and spins were searched with the learned potential OrbMol-v2. The lowest few of each spin were then relaxed in PBE0-D3(BJ), which also gave the harmonic vibrations. That used x2c-TZVPPall on C and H, and the energies' basis on other atoms.", "energies": "Single points on those structures, each with a search for lower electronic states, in x2c-TZVPPall (quadruple zeta from K on) with added diffuse functions, and with no counterpoise correction. Open shells are unrestricted, and so is a singlet where that lowers it. Each species has the spin that is lowest in ωB97M-V, which is the main method. ωB97M(2) is a double hybrid. Its second-order term can fail badly for a partly filled d shell, above all in the first row.", "CCSD(T)": "On restricted Hartree–Fock orbitals, in x2c-TZVPPall, plus MP2's change on going to x2c-QZVPPall with added diffuse functions. Hf to Hg instead have cc-pwCVTZ-PP and cc-pwCVQZ-PP, with core potentials. The valence is correlated, with any shells just under it, and the rest is frozen. It isn't extrapolated to a complete basis.", "thermal_terms": "An ideal gas at 1 bar, of rigid rotors with PBE0-D3(BJ)'s unscaled harmonic vibrations. The entropy of modes under about 100 cm⁻¹ is damped by Grimme's formula. Only one conformer counts, so entropies and free energies of floppy molecules are rough. All the methods share these terms, and the spin–orbit shift.", "charges_and_bond_orders": "Intrinsic charges and spin populations come from the DFT code's own form of intrinsic atomic orbitals, and bond orders are Wiberg–Mayer indices in similar orbitals.", "spin_orbit_coupling": "Only degenerate radicals' first-order lowering is counted, from their PBE0 orbitals, or for a free atom from the DFT code's built-in PBE atom."}, "check_against_measurements": "This reaction counts as unchecked, as the check had too few cases like it. On 30 measured transition metals' bond enthalpies (nearly all to F, Cl or methyl, and none of them to Zr or Hf), ωB97M-V is off by a mean of 18 kJ/mol (4.8%), and passes the marks that were set beforehand.", "check_of_the_search": "Of 139 random reactions that were searched again, with 2.5 times the effort and other random starts, 0 of 263 species and 2 of 32 saddles came out over 4 kJ/mol lower. The largest fall in a barrier was 41 kJ/mol (13%). The reaction enthalpies moved by a mean of 0.1 kJ/mol (0.04%). That leaves out 1 whose repeat hadn't ended.", "doubts": ["TaH has a degenerate ground state, whose spin–orbit lowering (about 31 kJ/mol to first order) is treated only roughly, and may be missed in part or wholly. Every method shares that error.", "Ta has a degenerate ground state, whose spin–orbit lowering (about 47 kJ/mol to first order) is treated only roughly, and may be missed in part or wholly. Every method shares that error.", "Some of these results are doubtful; see the notes after them."], "products_less_reactants": {"enthalpy_at_298_K_kJ_per_mol": {"ωB97M-V": 219.3, "PBE0-D3(BJ)": 225.7, "r²SCAN-D4": 248.6, "ωB97M(2)": 221.4, "CCSD(T)": 221.5}, "agreement": "The 5 values agree on its sign. They span 29 kJ/mol, or 13% of ωB97M-V's.", "its_parts_kJ_per_mol": {"ωB97M-V electronic energy": 242.1, "spin–orbit shift": -15.4, "PBE0-D3(BJ) zero-point energy": -11.1, "heating to 298 K": 3.7}, "PBE0-D3(BJ)_entropy_at_298_K_J_per_mol_K": 82, "ωB97M-V_Gibbs_energy_at_1_bar_kJ_per_mol": {"298 K": 195, "500 K": 178, "700 K": 160}, "D3(BJ)_dispersion's_part_of_PBE0's_value_kJ_per_mol": 1.2}, "the_broken_bond_in_PBE0-D3(BJ)": {"ligand": "H", "distances_Å": {"Ta–H": 1.738}, "bond_order": 0.95, "relaxed_force_constant_N_per_m": 204, "ligand's_intrinsic_charge_e": -0.23, "ligand's_Bader_charge_e": -0.45, "electronic_energy_to_part_the_unrelaxed_fragments_kJ_per_mol": 247, "their_relaxation_afterwards_kJ_per_mol": {"the rest": 0, "the ligand": 0}}, "ceilings_on_the_rate": {"method": "A rough ceiling, as no path was searched: the equilibrium constant, times the rate at which the two products would rejoin if every collision of hard spheres 5 Å across did so, and at most kT/h. A barrier to rejoining, a change of spin or the need to line up makes the real rate lower, perhaps by powers of ten. It's the forward rate alone, in the high-pressure limit, so a small molecule at a reactor's pressure can be far slower, and a surface far faster. The rates aren't checked against measurements, and an error of 10 kJ/mol changes one 8-fold at 300 °C. The methods share their entropies, whose error can be tenfold too, and isn't in the spread.", "200 °C": {"log10_of_the_rate_per_s": {"ωB97M-V": -9.3, "PBE0-D3(BJ)": -10.0, "r²SCAN-D4": -12.5, "ωB97M(2)": -9.5, "CCSD(T)": -9.5}, "spread_across_methods_in_powers_of_ten": 3.2, "in_ωB97M-V": {"set_by": "the products' parting", "ΔH_kJ_per_mol": 222, "log10_of_the_prefactor_of_exp(−ΔH/RT)_per_s": 15.2}}, "300 °C": {"log10_of_the_rate_per_s": {"ωB97M-V": -5.1, "PBE0-D3(BJ)": -5.6, "r²SCAN-D4": -7.7, "ωB97M(2)": -5.2, "CCSD(T)": -5.3}, "spread_across_methods_in_powers_of_ten": 2.7, "in_ωB97M-V": {"set_by": "the products' parting", "ΔH_kJ_per_mol": 223, "log10_of_the_prefactor_of_exp(−ΔH/RT)_per_s": 15.2}}, "400 °C": {"log10_of_the_rate_per_s": {"ωB97M-V": -2.1, "PBE0-D3(BJ)": -2.6, "r²SCAN-D4": -4.3, "ωB97M(2)": -2.2, "CCSD(T)": -2.2}, "spread_across_methods_in_powers_of_ten": 2.3, "in_ωB97M-V": {"set_by": "the products' parting", "ΔH_kJ_per_mol": 224, "log10_of_the_prefactor_of_exp(−ΔH/RT)_per_s": 15.3}}}, "species": [{"species": "TaH", "name": "tantalum monohydride", "formula": "HTa", "spin": "triplet", "⟨S²⟩_in_ωB97M-V": 2.018, "spins_tried": ["singlet", "triplet", "quintet"], "electronic_energies_of_other_low_spins_over_this_one_kJ_per_mol": {"quintet": {"ωB97M-V": 14.5, "PBE0-D3(BJ)": -16.6, "r²SCAN-D4": -12.3, "ωB97M(2)": 3.1}, "broken-symmetry singlet (a mixture of spins, with ⟨S²⟩ = 1.17 in ωB97M-V)": {"ωB97M-V": 32.5, "PBE0-D3(BJ)": 24.6, "r²SCAN-D4": 16.1, "ωB97M(2)": 33.4}}, "starts_relaxed": {"by the learned potential": 30, "by DFT, until clearly higher": 3}, "in_PBE0-D3(BJ)": {"bonds_to_the_centre": [{"ligand": "H", "count": 1, "distances_Å": {"Ta–H": 1.738}, "bond_order": 0.95, "relaxed_force_constant_N_per_m": 204, "ligand's_intrinsic_charge_e": -0.23}], "centre's_charge_e": {"intrinsic": 0.23, "Bader": 0.45}, "centre's_intrinsic_spin_population": 2.04, "dipole_moment_D": 1.57, "highest_filled_level_eV": -5.21, "orbital_gap_eV": 2.89, "zero_point_energy_kJ_per_mol": 11.1, "entropy_at_298_K_J_per_mol_K": 218, "strongest_harmonic_infrared_bands_[cm⁻¹,km/mol]": [[1857, 127]], "atoms_Å": "Ta 0.000 0.000 0.000; H -0.971 -1.420 -0.245"}}, {"species": "Ta", "name": "tantalum atom", "formula": "Ta", "spin": "quartet", "⟨S²⟩_in_ωB97M-V": 3.756, "spins_tried": ["doublet", "quartet", "sextet"], "electronic_energies_of_other_low_spins_over_this_one_kJ_per_mol": {"broken-symmetry doublet (a mixture of spins, with ⟨S²⟩ = 1.81 in ωB97M-V)": {"ωB97M-V": 62.1, "PBE0-D3(BJ)": 49.4, "r²SCAN-D4": 23.3, "ωB97M(2)": 63.2}}, "in_PBE0-D3(BJ)": {"centre's_intrinsic_spin_population": 3.0, "dipole_moment_D": 0.0, "highest_filled_level_eV": -5.21, "orbital_gap_eV": 2.86, "zero_point_energy_kJ_per_mol": 0.0, "entropy_at_298_K_J_per_mol_K": 185, "atoms_Å": "Ta 0.000 0.000 0.000"}}, {"species": "H", "name": "hydrogen atom", "formula": "H", "smiles": "[H]", "spin": "doublet", "⟨S²⟩_in_ωB97M-V": 0.75}], "notes_on_the_results": {"doubts": ["The methods disagree on the spin of TaH: the quintet is lower in PBE0-D3(BJ) and r²SCAN-D4. Every value is for the triplet."]}, "run_times": ["search over shapes, conformers and spins, with the learned potential OrbMol-v2 (2 atoms): 7 s on 4 vCPUs (AMD EPYC).", "PBE0-D3(BJ) relaxations and vibrations, in the DFT code, 3 runs (1 to 2 atoms): 4 to 375 s each on 4 vCPUs (AMD EPYC, Intel Xeon).", "single points in four functionals, with PBE0's charges and bond orders, in the DFT code, 6 runs (1 to 2 atoms): 7 to 167 s each on 4 vCPUs (AMD EPYC, Intel Xeon).", "PBE0 single points without and with spin–orbit coupling, in the DFT code, 3 runs (1 to 2 atoms): 3 to 41 s each on 4 vCPUs (AMD EPYC).", "CCSD(T) in a triple-zeta basis, and MP2 in a quadruple-zeta one, in the DFT code, 3 runs (1 to 2 atoms): 2 to 56 s each on 4 vCPUs (AMD EPYC).", "PBE0-D3(BJ) single points of the two unrelaxed fragments, in the DFT code (1 atoms): 20 s on 4 vCPUs (AMD EPYC)."]}